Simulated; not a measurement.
{"formula": "C6H15ClN4O2", "space_group": "P1", "property": "relaxed structure and formation energy", "method": {"name": "r²SCAN+rVV10", "program": "dft", "known_error": "On molecular and organic crystals with hydrogen in our tests, none with a Hubbard U, it put 14 formation energies 0.1 eV per atom below their measured enthalpies, and made volumes 5% too small, on average. Its competing phases and elements may have used any of our builds. Put on one zero, their energies agreed within 0.13 meV per atom in nine of ten, but about one magnetic run in fifty ended in another state."}, "notes": ["The hull is built from a list of measured and predicted phases of these elements, in the same method. Most of those were relaxed by a learned potential and then loosely by DFT, which in a few left the potential's cell as it was.", "The formation energy leaves out zero-point energy, which matters with so much hydrogen, and in our tests those of compounds rich in N–H bonds lay 0.06 to 0.19 eV per atom below their measured enthalpies.", "The cohesive energy is relative to free atoms, and not to free molecules.", "An organic compound can lie far above the hull and still keep, since its bonds change only over high barriers.", "The groups are judged by their atoms' distances, and leave out bonds to metals.", "A label such as C1 counts that element's sites, in the structure's order.", "The formation energy is relative to graphite, H₂ molecules, O₂ molecules, N₂ molecules and Cl₂ molecules.", "Our list of phases has no other structure of this formula, so none was compared.", "In a crystal of molecules, the gap in r²SCAN+rVV10 was typically 35 to 45% narrower than by G₀W₀ in our tests."], "structure": {"cell": {"a": 5.024, "b": 9.348, "c": 10.146, "alpha": 87.23, "beta": 77.85, "gamma": 89.04}, "sites": [["C", "1a", 0, 0, 0], ["C", "1a", 0.0036, 0.0824, 0.2324], ["C", "1a", 0.1193, 0.4995, 0.7937], ["C", "1a", 0.1464, 0.4992, 0.6419], ["C", "1a", 0.3532, 0.61, 0.5718], ["C", "1a", 0.404, 0.6164, 0.4182], ["C", "1a", 0.5186, 0.4743, 0.3613], ["C", "1a", 0.6815, 0.9787, 0.4391], ["C", "1a", 0.8162, 0.3894, 0.9926], ["C", "1a", 0.8251, 0.1141, 0.3693], ["C", "1a", 0.8535, -0.0016, 0.1468], ["C", "1a", 0.902, 0.8904, 0.7996], ["H", "1a", 0.009, 0.1094, 0.9554], ["H", "1a", 0.0126, 0.574, 0.3816], ["H", "1a", 0.0726, 0.185, 0.1806], ["H", "1a", 0.0799, 0.2705, 0.4118], ["H", "1a", 0.0834, 0.6086, 0.8284], ["H", "1a", 0.099, 0.5222, 0.0422], ["H", "1a", 0.0633, 0.7483, 0.41], ["H", "1a", 0.1654, 0.1041, 0.4572], ["H", "1a", 0.1557, 0.9362, 0.6179], ["H", "1a", 0.1838, 0.0223, 0.2486], ["H", "1a", 0.2084, 0.9589, 0.9909], ["H", "1a", 0.2106, 0.3919, 0.6087], ["H", "1a", 0.2122, 0.6762, 0.2632], ["H", "1a", 0.2287, 0.028, 0.7491], ["H", "1a", 0.3088, 0.4595, 0.8199], ["H", "1a", 0.292, 0.7166, 0.6071], ["H", "1a", 0.4958, 0.2692, 0.9783], ["H", "1a", 0.5496, 0.5863, 0.5986], ["H", "1a", 0.5524, 0.7005, 0.3802], ["H", "1a", 0.5023, 0.3221, 0.1405], ["H", "1a", 0.5816, 0.7606, 0.8161], ["H", "1a", 0.6485, 0.0422, 0.1524], ["H", "1a", 0.6731, 0.1958, 0.3585], ["H", "1a", 0.6932, 0.8496, 0.9876], ["H", "1a", 0.7391, 0.8156, 0.6509], ["H", "1a", 0.7907, 0.3531, 0.8021], ["H", "1a", 0.8306, 0.8868, 0.1857], ["H", "1a", 0.8887, 0.4334, 0.1766], ["H", "1a", 0.8878, 0.188, 0.5506], ["H", "1a", 0.947, 0.5217, 0.6177], ["O", "1a", 0.3661, 0.3936, 0.3157], ["O", "1a", 0.4313, 0.9685, 0.4444], ["O", "1a", 0.7641, 0.449, 0.3653], ["O", "1a", 0.8298, 0.8844, 0.4815], ["N", "1a", 0.0022, 0.1733, 0.4542], ["N", "1a", 0.1129, 0.9535, 0.718], ["N", "1a", 0.155, 0.6565, 0.3675], ["N", "1a", 0.603, 0.3041, 0.0443], ["N", "1a", 0.7486, 0.7984, 0.7502], ["N", "1a", 0.8462, 0.9108, 0.9307], ["N", "1a", 0.8924, 0.4099, 0.8597], ["N", "1a", 0.9562, 0.4451, 0.0747], ["Cl", "1a", 0.3837, 0.6934, 0.0573], ["Cl", "1a", 0.5511, 0.1999, 0.7243]], "relaxed_in": "r²SCAN+rVV10", "before_relaxation": {"source": "a measured one from the Crystallography Open Database", "space_group": "P1", "cell": {"a": 5.126, "b": 9.461, "c": 10.322, "alpha": 88.14, "beta": 76.45, "gamma": 89.75}, "sites": [["C", "1a", 0, 0, 0], ["C", "1a", 0.005, 0.0787, 0.2308], ["C", "1a", 0.118, 0.5023, 0.7867], ["C", "1a", 0.1455, 0.4998, 0.6374], ["C", "1a", 0.3521, 0.6091, 0.5656], ["C", "1a", 0.4068, 0.6126, 0.4137], ["C", "1a", 0.5197, 0.4708, 0.3576], ["C", "1a", 0.6881, 0.9741, 0.4382], ["C", "1a", 0.8157, 0.3947, 0.9844], ["C", "1a", 0.831, 0.108, 0.3687], ["C", "1a", 0.8506, 0, 0.1462], ["C", "1a", 0.9014, 0.8974, 0.8012], ["H", "1a", 0.0196, 0.0958, 0.9627], ["H", "1a", 0.0342, 0.5873, 0.3964], ["H", "1a", 0.0708, 0.1676, 0.1858], ["H", "1a", 0.0831, 0.2462, 0.4124], ["H", "1a", 0.0869, 0.5983, 0.8167], ["H", "1a", 0.0899, 0.5015, 0.0317], ["H", "1a", 0.1066, 0.736, 0.3926], ["H", "1a", 0.1329, 0.1038, 0.4579], ["H", "1a", 0.1483, 0.9464, 0.6362], ["H", "1a", 0.159, 0.0229, 0.2404], ["H", "1a", 0.1773, 0.9596, 0.9913], ["H", "1a", 0.2008, 0.4063, 0.606], ["H", "1a", 0.2031, 0.6514, 0.2761], ["H", "1a", 0.2162, 0.0133, 0.7528], ["H", "1a", 0.2822, 0.4686, 0.8083], ["H", "1a", 0.2913, 0.702, 0.5965], ["H", "1a", 0.5156, 0.2718, 0.9865], ["H", "1a", 0.5198, 0.5907, 0.5911], ["H", "1a", 0.5432, 0.6854, 0.3797], ["H", "1a", 0.5587, 0.2936, 0.1222], ["H", "1a", 0.6149, 0.766, 0.8035], ["H", "1a", 0.6768, 0.0441, 0.1534], ["H", "1a", 0.6958, 0.1788, 0.3595], ["H", "1a", 0.7013, 0.8745, 0.9775], ["H", "1a", 0.783, 0.7959, 0.6668], ["H", "1a", 0.8077, 0.3677, 0.8052], ["H", "1a", 0.8206, 0.9032, 0.18], ["H", "1a", 0.894, 0.4389, 0.1493], ["H", "1a", 0.9078, 0.1842, 0.532], ["H", "1a", 0.9732, 0.5201, 0.6174], ["O", "1a", 0.3685, 0.3889, 0.3157], ["O", "1a", 0.4426, 0.9635, 0.4455], ["O", "1a", 0.7611, 0.4481, 0.3577], ["O", "1a", 0.833, 0.8827, 0.479], ["N", "1a", 0.0064, 0.1665, 0.4511], ["N", "1a", 0.1137, 0.9597, 0.7206], ["N", "1a", 0.1631, 0.6507, 0.3648], ["N", "1a", 0.6045, 0.3097, 0.0374], ["N", "1a", 0.748, 0.8092, 0.7512], ["N", "1a", 0.843, 0.9156, 0.9305], ["N", "1a", 0.8938, 0.4121, 0.8536], ["N", "1a", 0.9486, 0.4516, 0.0644], ["Cl", "1a", 0.38, 0.6964, 0.0551], ["Cl", "1a", 0.5562, 0.2026, 0.7226]]}}, "values": {"formation_energy_eV_per_atom": -0.43, "energy_above_hull_meV_per_atom": 85, "cohesive_energy_eV_per_atom": 4.27, "band_gap_eV": 5.42, "gap_is_direct": false, "least_direct_gap_eV": 5.46, "density_g_per_cm3": 1.5, "volume_Å3_per_atom": 8.31, "magnetic_order": "none", "covalent_groups_of_non_metals_per_formula_unit": {"C6H15N4O2": 1}, "dimensions_of_bonding": 0, "is_polar": true, "nearest_neighbours_Å": {"H–N": 1.01, "C–H": 1.09, "C–O": 1.25, "C–N": 1.32, "H–Cl": 2.09}, "neighbours": {"C1 and C3": "2 H at 1.10 Å (108 to 109° apart), 1 N at 1.45 Å and 1 C at 1.52 Å (N–C–C 107 to 109°)", "C2, C4, C5 and C11": "2 H at 1.09 to 1.10 Å (107 to 108° apart) and 2 C at 1.52 to 1.53 Å (C–C–C 110 to 115°)", "C6 and C10": "1 H at 1.09 Å, 1 N at 1.49 Å and 2 C at 1.52 to 1.53 Å", "C7 and C8": "2 O at 1.25 to 1.26 Å (126° apart) and 1 C at 1.53 Å", "C9 and C12": "3 N at 1.32 to 1.35 Å", "H1, H3, H5, H10, H11, H12, H15, H16, H18, H19, H22, H23, H27 and H30": "1 C at 1.09 to 1.10 Å", "H2, H4, H7, H8, H20, H25 and H28": "1 N at 1.02 to 1.04 Å, facing 1 O at 1.76 to 1.92 Å (N–H···O 154 to 171°)", "H6, H13, H24, H26 and H29": "1 N at 1.02 to 1.04 Å, facing 1 Cl at 2.09 to 2.20 Å (N–H···Cl 158 to 170°)", "H9": "1 N at 1.01 Å, facing 1 O at 2.01 Å (N–H···O 144°)", "H14 and H21": "1 N at 1.01 to 1.02 Å, facing 1 Cl at 2.27 to 2.49 Å (N–H···Cl 145 to 156°)", "H17": "1 N at 1.01 Å, facing 1 Cl at 2.64 Å (N–H···Cl 142°)", "O1, O2, O3 and O4": "1 C at 1.25 to 1.26 Å", "N1 and N3": "3 H at 1.03 to 1.04 Å and 1 C at 1.49 Å", "N2, N4, N5 and N8": "2 H at 1.01 to 1.02 Å (116 to 119° apart) and 1 C at 1.33 to 1.35 Å", "N6 and N7": "1 H at 1.02 Å and 2 C at 1.32 to 1.45 Å (C–N–C 124 to 125°)", "Cl1": "3 H (1 at 2.09, 1 at 2.14 and 1 at 2.20 Å)", "Cl2": "2 H at 2.17 and 2.18 Å (87° apart)"}, "lowest_mixture_of_other_formulas": [{"formula": "NH3·H2O", "space_group": "Pbca", "share_of_atoms": 0.25, "formation_energy_eV_per_atom": -0.675}, {"formula": "NH4Cl", "space_group": "P-43m", "share_of_atoms": 0.214, "formation_energy_eV_per_atom": -0.706, "structure_is_from": "the Materials Project"}, {"formula": "NH4CH2O2N", "space_group": "Ibam", "share_of_atoms": 0.196, "formation_energy_eV_per_atom": -0.731, "structure_is_from": "the Materials Project"}, {"formula": "C", "share_of_atoms": 0.196}, {"formula": "NH3", "space_group": "P2_13", "share_of_atoms": 0.143, "formation_energy_eV_per_atom": -0.365, "structure_is_from": "the Materials Project"}], "energy_above_that_mixture_meV_per_atom": 85}, "measured": ["Measured at an unlisted temperature: a = 5.126 Å, b = 9.461 Å, c = 10.322 Å, α = 88.14°, β = 76.45° and γ = 89.75° (Acta Crystallographica E, 2002; COD 2201371). The relaxed volume is 4.3% smaller. In the measured cell, the relaxed fractional coordinates put every atom but H within 0.12 Å of its measured place, and every H within 0.41 Å. A measured place of H is often rough, above all where it was found with X-rays, which hardly see H and put it too near the atom that it is bonded to.", "Measured: volume 8.69 Å³/atom (293 K, diffraction)."], "notes_on_the_results": {"notes": ["DFT reaches this structure both by itself and after a learned potential has taken the relaxation's first steps. No distortion of lower symmetry was looked for, except any that an order of spins or orbitals brings, so the crystal may be unstable against one.", "The strongest bonds, judged by their lengths, form separate C₆H₁₅O₂N₄ groups and single Cl atoms, and the shortest contact between those is H–O at 1.76 Å. That joins two of one kind of part, and not parts of different kinds. Between atoms other than H it is O–N at 2.75 Å.", "The relaxed crystal is itself among the listed phases, and the Materials Project or the COD lists a sample in its space group.", "No moments survive from a start with parallel spins.", "The band gap is indirect, from a point near k = (0.34, 0.49, 0.57) to a point near k = (0.19, 0.18, −0.29). The least direct gap lies at a point near k = (0.3, 0.21, −0.29). Here k is in the reciprocal axes of the conventional cell."]}, "run_times": {"relaxation_and_ground_state": ["The learned potential PET-MAD, first guess at the structure, which DFT may not use (56 atoms): 55 s on 4 vCPUs (AMD EPYC).", "r²SCAN+rVV10 single point, 2 runs (56 atoms, 20 k-points, spin-polarised): 19 to 23 s each on 16 vCPUs.", "r²SCAN+rVV10 relaxation, 4 runs (56 atoms): from 21 s (16 k-points, 6 steps) to 49 s (20 k-points, 12 steps) on 16 vCPUs (AMD EPYC), summing to 2.0 min.", "r²SCAN+rVV10 single point with band energies, 3 runs (56 atoms, 24 k-points): from 14 s (bands at 15 k-points) to 36 s (bands at 114 k-points) on 16 vCPUs (AMD EPYC), summing to 74 s.", "Together these used 66 vCPU-minutes."]}}